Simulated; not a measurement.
{"formula": "LaPO4", "space_group": "Cmcm", "property": "electric field gradients and quadrupole couplings", "method": {"name": "r²SCAN", "program": "dft", "known_error": "In our tests on 74 crystals, 83 quadrupole couplings of various elements lay typically 10% from the measured ones, and within 25% four times in five, though small ones can be far off."}, "notes": ["The gradients are for atoms at rest. Vzz is the tensor's principal value of largest size. A coupling is the size of eQVzz/h, for the isotope's tabulated quadrupole moment Q (Stone, IAEA, INDC(NDS)-0833, 2021). A site's number counts its element's sites in the structure's order.", "The remaining notes are on the crystal's structure and ground state.", "The gap in r²SCAN is typically 20 to 30% too narrow, by our tests."], "values": {"sites": {"La": {"Vzz_1e21_V_per_m2": 7.89, "asymmetry": 0.38, "Vzz_axis": "along a", "isotope": "139La", "quadrupole_coupling_size_MHz": 39.3, "highest_NQR_line_MHz": 8.3}, "P": {"Vzz_1e21_V_per_m2": 0.78, "asymmetry": 0.14}, "O1": {"Vzz_1e21_V_per_m2": 8.05, "asymmetry": 0.16, "isotope": "17O", "quadrupole_coupling_size_MHz": 4.98, "highest_NQR_line_MHz": 1.49}, "O2": {"Vzz_1e21_V_per_m2": 7.42, "asymmetry": 0.38, "isotope": "17O", "quadrupole_coupling_size_MHz": 4.59, "highest_NQR_line_MHz": 1.34}}}, "structure": {"cell": {"a": 7.193, "b": 6.413, "c": 7.287}, "sites": [["La", "4c", 0, 0.1502, 0.25], ["P", "4c", 0, 0.6529, 0.25], ["O", "8f", 0, 0.2006, 0.5819], ["O", "8g", 0.1716, 0.5098, 0.25]], "relaxed_in": "r²SCAN", "starting_structure": "a calculated one from the Open Quantum Materials Database"}, "ground_state": {"method": "r²SCAN", "program": "dft", "energy_above_hull_meV_per_atom": 25, "magnetic_order": "none"}, "notes_on_the_results": {"notes": ["The remaining notes are on the crystal's structure and ground state.", "The crystal lies 25 meV per atom above another structure of this formula, a measured one (COD 9001647) in space group P2_1/c."]}, "run_times": {"this_property": ["r²SCAN single point with electric field gradients (12 atoms, 216 k-points): 8 s on 4 vCPUs (AMD EPYC)."]}}